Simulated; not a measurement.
{"formula": "NiCuSb2", "space_group": "P-3m1", "property": "Raman spectrum", "method": {"name": "harmonic modes at Γ, from force constants by perturbation theory in r²SCAN", "program": "The DFT code, with our own scripts for the modes and their symmetries", "known_error": "In our tests on 8 metals, half of 23 measured Raman lines were met within 2.1%, but three were 13 to 15% off."}, "notes": ["The lines' areas aren't calculated.", "The k-points can move a metal's low modes far: in our tests a denser mesh raised one by half in one metal, and made a large imaginary one real in another.", "The values leave out spin–orbit coupling."], "caution": "Some of these results are doubtful; see the notes after them.", "values": {"lines_allowed_by_symmetry": 2, "strongest_line_cm-1": null, "strongest_line_percent_of_area": null, "strongest_line_efficiency_1e-9_per_cm_per_sr": null, "total_efficiency_1e-9_per_cm_per_sr": null, "lines": [{"frequency_cm-1": 113, "symmetry": "Eg", "kinetic_energy_and_motion": "Sb 100%"}, {"frequency_cm-1": 143, "symmetry": "A1g", "kinetic_energy_and_motion": "Sb 100%"}], "optical_modes_by_where_symmetry_allows_them": {"Raman": "A1g + Eg", "infrared": "2A2u + 2Eu"}}, "structure": {"cell": {"a": 4.064, "c": 5.109}, "sites": [["Ni", "1a", 0, 0, 0], ["Cu", "1b", 0, 0, 0.5], ["Sb", "2d", "1/3", "2/3", 0.2255]], "relaxed_in": "r²SCAN", "starting_structure": "a measured one from the Crystallography Open Database"}, "ground_state": {"method": "r²SCAN", "program": "dft", "energy_above_hull_meV_per_atom": 14, "magnetic_order": "none"}, "notes_on_the_results": {"notes": ["In r²SCAN the crystal has no gap, so any laser would be in resonance.", "A separate calculation of its harmonic spectrum, by frozen waves, found no imaginary mode at its own wavevectors."]}, "run_times": {"this_property": ["r²SCAN DFPT Γ-point phonons with their ground state (4 atoms, 3,328 k-points): 6.2 min on 16 vCPUs (AMD EPYC)."]}}